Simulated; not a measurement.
{"formula": "Pd4CuIn", "space_group": "C2/m", "property": "electric field gradients and quadrupole couplings", "method": {"name": "r²SCAN", "program": "our DFT code", "known_error": "In our tests on 74 crystals, 83 quadrupole couplings of various elements lay typically 10% from the measured ones, and within 25% four times in five, though small ones can be far off."}, "notes": ["The gradients are for atoms at rest. Vzz is the tensor's principal value of largest size. A coupling is the size of eQVzz/h, for the isotope's tabulated quadrupole moment Q (Stone, IAEA, INDC(NDS)-0833, 2021). A site's number counts its element's sites in the structure's order.", "Spin–orbit coupling is left out, which can move the gradients at and beside In. In our tests it moved some heavy elements' by next to nothing, and Bi's in Bi₂Se₃ by over half."], "caution": "Some of these results are doubtful; see the notes after them.", "values": {"sites": {"Pd1": {"Vzz_1e21_V_per_m2": -2.26, "asymmetry": 0.48, "isotope": "105Pd", "quadrupole_coupling_size_MHz": 36.0, "highest_NQR_line_MHz": 10.4}, "Pd2": {"Vzz_1e21_V_per_m2": -2.05, "asymmetry": 0.15, "isotope": "105Pd", "quadrupole_coupling_size_MHz": 32.7, "highest_NQR_line_MHz": 9.76}, "Cu": {"Vzz_1e21_V_per_m2": 2.43, "asymmetry": 0.83, "Vzz_axis": "along c (towards a neighbouring In)", "isotope": "63Cu", "quadrupole_coupling_size_MHz": 12.9, "highest_NQR_line_MHz": 7.18}, "In": {"Vzz_1e21_V_per_m2": 3.44, "asymmetry": 0.62, "isotope": "115In", "quadrupole_coupling_size_MHz": 64.2, "highest_NQR_line_MHz": 10.4}}}, "structure": {"cell": {"a": 8.884, "b": 3.808, "c": 5.664, "beta": 108.48}, "sites": [["Pd", "4i", 0.3333, 0, 0.161], ["Pd", "4i", 0.3395, 0, 0.677], ["Cu", "2a", 0, 0, 0], ["In", "2c", 0, 0, 0.5]], "relaxed_in": "r²SCAN", "starting_structure": "a calculated one from the Alexandria database"}, "ground_state": {"method": "r²SCAN", "program": "our DFT code", "energy_above_hull_meV_per_atom": 54, "magnetic_order": "none"}, "notes_on_the_results": {"notes": ["By Löwdin's projections, Cu's d orbitals hold 9.77 electrons, and dxy + dx²−y² − (dxz + dyz)/2 − dz² is +0.02, with z along the axis of Vzz. These counts move charge from anions to cations, so they compare only between sites with like neighbours, and to about 0.03 electron. A positive imbalance makes Vzz more positive, but uneven p orbitals, which aren't counted, often outweigh it.", "The gradient at Pd1 and Pd2 is what is left of large parts that cancel. In our repeats of gradients over 0.3 × 10²¹ V/m² that passed our other checks, our DFT code's and VASP's sizes differed by over a quarter at 3 of 36 sites of Pd and 12 of 55 of Pt.", "At Pd1, Pd2 and In, a coarser mesh of k-points may change the gradient by up to a quarter, or by 0.04 × 10²¹ V/m² where it is small.", "Where the asymmetry is near 1, Vzz's sign and axis say little."]}, "run_times": {"this_property": ["Our DFT code, r²SCAN single point with electric field gradients, 2 runs (6 atoms): 21 s (2,160 k-points) and 38 s (4,500 k-points) on 16 vCPUs (AMD EPYC).", "Our DFT code, r²SCAN single point (6 atoms, 972 k-points): 43 s on 4 vCPUs (AMD EPYC).", "Together these used 19 vCPU-minutes."]}}